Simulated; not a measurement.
{"formula": "La2EuPt3Pb3", "space_group": "Amm2", "property": "relaxed structure and formation energy", "method": {"name": "r²SCAN", "program": "dft", "known_error": "On alloys and other crystals with few anions or none in our tests, it missed measured formation enthalpies by 0.05 eV per atom and volumes by 1.5% on average. Its competing phases and elements may have used any of our builds. Put on one zero, their energies agreed within 0.13 meV per atom in nine of ten, but about one magnetic run in fifty ended in another state."}, "notes": ["A learned potential took the relaxation's first steps, and DFT finished it. No distortion of lower symmetry was looked for, except any that an order of spins or orbitals brings, so the crystal may be unstable against one.", "The hull is built from a list of measured and predicted phases of these elements, in the same method. Most of those were relaxed by a learned potential and then loosely by DFT, which in a few left the potential's cell as it was.", "In our tests the cohesive energies of 22 transition metals missed by 0.4 eV per atom on average, and a compound carries its elements' errors in proportion.", "Without spin–orbit coupling, which lowers free atoms of Tl, Pb, Bi and Po, the cohesive energy is too high.", "The states at the Fermi level are averaged over about 0.1 eV.", "A label such as Pt1 counts that element's sites, in the structure's order.", "Our list of phases has no other structure of this formula, so none was compared.", "r²SCAN puts Eu's filled 4f levels too high, which narrows the gap of a compound of divalent Eu or closes it, and its volume can be 5% too small.", "r²SCAN can choose the wrong magnetic order in a metal."], "structure": {"cell": {"a": 4.194, "b": 13.59, "c": 7.812}, "sites": [["La", "4d", 0, 0.2065, 0], ["Eu", "2a", 0, 0, 0.384], ["Pt", "2a", 0, 0, 0.8008], ["Pt", "4e", 0.5, 0.1717, 0.2888], ["Pb", "2b", 0.5, 0, 0.0538], ["Pb", "4e", 0.5, 0.124, 0.6634]], "relaxed_in": "r²SCAN", "before_relaxation": {"source": "a calculated one from the Open Quantum Materials Database", "space_group": "Amm2", "cell": {"a": 4.17, "b": 13.657, "c": 7.833}, "sites": [["La", "4d", 0, 0.2065, 0], ["Eu", "2a", 0, 0, 0.3828], ["Pt", "2a", 0, 0, 0.7995], ["Pt", "4e", 0.5, 0.1711, 0.2891], ["Pb", "2b", 0.5, 0, 0.0558], ["Pb", "4e", 0.5, 0.1239, 0.6611]]}}, "values": {"formation_energy_eV_per_atom": -0.961, "energy_above_hull_meV_per_atom": 0, "cohesive_energy_eV_per_atom": 4.91, "band_gap_eV": 0.0, "states_at_fermi_level_per_eV_per_atom": 0.5, "unenhanced_sommerfeld_coefficient_mJ_per_K2_per_mol_of_atoms": 1.17, "density_g_per_cm3": 12.21, "volume_Å3_per_atom": 24.74, "magnetic_order": "antiferromagnetic", "kind_of_order_is_decided_in_this_method": true, "net_moment_μB_per_formula_unit": 0.0, "formation_energy_with_spin_orbit_eV_per_atom": -0.939, "band_gap_with_spin_orbit_eV": 0.0, "states_at_fermi_level_with_spin_orbit_per_eV_per_atom": 0.56, "dimensions_of_bonding": 3, "is_polar": true, "nearest_neighbours_Å": {"Pt–Pb": 2.88, "La–Pt": 3.12, "Eu–Pt": 3.22}, "neighbours": {"La": "5 Pt (2 at 3.12, 2 at 3.14 and 1 at 3.21 Å) and 6 Pb (2 at 3.37, 2 at 3.53 and 2 at 3.55 Å)", "Eu": "5 Pt (4 at 3.22 and 1 at 3.26 Å) and 6 Pb (2 at 3.32 and 4 at 3.46 Å)", "Pt1": "6 Pb (2 at 2.88 and 4 at 2.90 Å), 2 La at 3.21 Å and 1 Eu at 3.26 Å", "Pt2": "3 Pb (1 at 2.94, 1 at 2.97 and 1 at 3.00 Å), 4 La (2 at 3.12 and 2 at 3.14 Å) and 2 Eu at 3.22 Å", "Pb1": "4 Pt (2 at 2.88 and 2 at 2.97 Å), 2 Eu at 3.32 Å, 2 Pb at 3.48 Å and 4 La at 3.53 Å", "Pb2": "4 Pt (2 at 2.90, 1 at 2.94 and 1 at 3.00 Å), 4 La (2 at 3.37 and 2 at 3.55 Å), 2 Pb at 3.37 and 3.48 Å and 2 Eu at 3.46 Å"}, "lowest_mixture_of_other_formulas": [{"formula": "LaPtPb", "space_group": "P-62m", "share_of_atoms": 0.5, "formation_energy_eV_per_atom": -1.01, "structure_is_by_analogy": true}, {"formula": "LaEu2Pt3Pb3", "space_group": "Amm2", "share_of_atoms": 0.5, "formation_energy_eV_per_atom": -0.9, "structure_is_from": "OQMD"}], "energy_above_that_mixture_meV_per_atom": -6}, "notes_on_the_results": {"notes": ["The values with spin–orbit coupling rest on a further run, with no atom moved and the spins started along c. All the others leave it out. In our tests on four compounds of Pb, formation energies lay 0.12 eV per atom below measured enthalpies on average without the coupling, and 0.03 below with it. The coupling's change in the states at the Fermi level is only rough, above all near a band's edge, since its tetrahedra aren't corrected for the bands' curvature.", "The formation energy is relative to double hcp La, distorted bcc Eu (antiferromagnetic in r²SCAN), fcc Pt and fcc Pb.", "The relaxed crystal is itself among the listed phases, one from OQMD."]}, "run_times": {"relaxation_and_ground_state": ["The learned potential PET-OMat, first guess at the structure, which DFT may not use (9 atoms): 10 s on 4 vCPUs (AMD EPYC).", "r²SCAN single point, 4 runs (9 atoms, spin-polarised): from 34 s (144 k-points, light settings) to 47 s (54 k-points) on 4 vCPUs (Intel Xeon), summing to 2.7 min.", "r²SCAN single point, 8 runs (spin-polarised): from 24 s (18 atoms, 72 k-points, light settings) to 2.0 min (18 atoms, 192 k-points) on 16 vCPUs (Intel Xeon), summing to 6.7 min.", "r²SCAN relaxation, 2 runs (9 atoms, spin-polarised): 31 s (168 k-points, 5 steps) and 80 s (384 k-points, 4 steps) on 16 vCPUs (Intel Xeon).", "r²SCAN single point with band energies (18 atoms, 192 k-points, bands at 185 k-points, spin-polarised): 3.9 min on 16 vCPUs (Intel Xeon).", "r²SCAN single point with density of states (18 atoms, 48 k-points, 384-point k-mesh for the density of states, spin-polarised): 2.2 min on 16 vCPUs (Intel Xeon).", "r²SCAN+SOC single point with density of states (18 atoms, 48 k-points, 384-point k-mesh for the density of states): 4.5 min on 16 vCPUs (Intel Xeon).", "Together these used 5.3 vCPU-hours."]}}